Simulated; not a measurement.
{"formula": "BaLa2O4", "space_group": "Fd-3m", "property": "point defect", "of": {"defect": "interstitial O"}, "method": {"name": "r²SCAN supercell at one k-point, searched from several starting structures in PBEsol, relaxed in VASP, given its energies by single points in our DFT code, corrected for its size, and set against HSE06's band edges", "program": "VASP 6.6.1 for the supercells' structures, with our DFT code for their energies, our DFT code for the band edges and the permittivity, and pydefect 0.10.1 for the correction", "known_error": "This sort of defect wasn't checked systematically, but donors' levels deeper than 0.1 eV were 0.4 eV from measured ones on average, and anion vacancies' 0.6 eV; formation energies were 0.5 eV off for Schottky and Frenkel pairs, nearly all in halides, and a like calculation of neutral oxygen vacancies was 0.8 eV off. All those tests but the oxygen vacancies' had VASP's energies for the supercells, and not our DFT code's. The cells weren't relaxed again in our DFT code, which would usually change the energies only slightly. A capture's relaxation and emission peak are more sensitive to that."}, "notes": ["The remaining notes are on the crystal's structure and ground state.", "The gap in r²SCAN is typically 20 to 30% too narrow, by our tests."], "caution": "Some of these results are doubtful; see the notes after them.", "values": {"host_band_gap_eV": 4.84, "stable_charges": [1, 0, -2], "transition_levels": [{"charges": "+1/0", "above_valence_band_eV": 0.62, "below_conduction_band_eV": 4.22}, {"charges": "0/-2", "above_valence_band_eV": 2.3, "below_conduction_band_eV": 2.54}], "formation_energy_with_fermi_level_at_valence_band_top_eV": {"+2": 0.55, "+1": 0.34, "0": 0.96, "-1": 3.55, "-2": 5.55}, "formation_energy_with_fermi_level_in_mid_gap_eV": 0.71, "growth_for_these_energies": {"favours_the_defect": "most", "chemical_potentials_from_elements_at_0_K_eV": {"O": -1.1}, "in_equilibrium_with": ["the phases into which the crystal would decompose, in its place", "O₂ gas at 1000 K and 1 bar"]}, "opposite_growth": {"chemical_potentials_from_elements_at_0_K_eV": {"O": -5.46}, "in_equilibrium_with": ["the phases into which the crystal would decompose, in its place", "solid BaO from the Materials Project", "solid Ba₂O from our own calculations"], "adds_to_formation_energy_eV": 4.36}, "unpaired_electrons": {"+1": 1, "0": 0, "-2": 0}, "capture_of_a_carrier": {"charge_before": -1, "captures": "hole", "zero_phonon_line_eV": 2.59, "relaxation_energy_eV": null, "mean_phonon_energy_meV": null, "huang_rhys_factor": null, "classical_barrier_to_nonradiative_capture_eV": null, "emission_peak_if_radiative_eV": null, "emission_width_at_300_K_eV": null}}, "structure": {"origin_choice": 2, "cell": {"a": 10.492}, "sites": [["Ba", "8a", 0.125, 0.125, 0.125], ["La", "16d", 0.5, 0.5, 0.5], ["O", "32e", 0.2679, 0.2679, 0.2679]], "relaxed_in": "r²SCAN", "starting_structure": "a calculated one from the Materials Project"}, "ground_state": {"method": "r²SCAN", "program": "our DFT code", "energy_above_hull_meV_per_atom": 22, "magnetic_order": "none"}, "notes_on_the_results": {"notes": ["Charges from +2 to −2 were calculated, in a supercell of 56 atoms whose images lie 10.5 Å apart. There, at one mean-value k-point, away from Γ, VASP relaxed 16 defect structures with PBEsol, and then, with r²SCAN, the best at each charge that the defect held. A relaxation stops, often at its first step in the second functional, once it is predicted to gain under 4 meV more in the first or 8 meV in the second, and that gain is counted. One that runs out of steps may have up to 50 meV left. The size correction (after Kumagai and Oba) uses a static permittivity of 18.3.", "Aligned by the mean electrostatic potential, HSE06's valence-band top lies 0.66 eV below r²SCAN's, and its conduction-band bottom 0.15 eV above r²SCAN's, whose gap is 4.02 eV with the supercell's settings. Unless it is said below, a deep level stays put while those edges move, so its depth changes by that edge's shift.", "The formation energies and levels are from single points in our DFT code with r²SCAN, at the same k-point, on the structures that VASP relaxed: the perfect cell's and the defect's at charges of +2, +1, 0, −1 and −2. The elements' energies are our DFT code's too, as the chemical potentials are. The structures, the spins, the orbitals that decide which states count and the relaxation that follows a capture are VASP's. So are r²SCAN's own gap and band edges above, and the energy by which the perfect crystal traps a carrier, which therefore compares only roughly with the energies here.", "The level (0/−2) takes more than one electron at once (negative U), and there the charge −1 lies 0.29 eV higher.", "At a charge of −2, it has 2 La at 2.26 to 2.36 Å and 2 Ba at 2.61 to 2.67 Å, and one O atom has moved 1.5 Å away from it. At a charge of 0, it has 1 O at 1.50 Å. At a charge of +1, with one unpaired electron and 73% of the atoms' spin on five O, it has 1 O at 1.47 Å.", "At a charge of +2 it or the atoms near it can rearrange, but the best such structure that was found misses being stable by 0.21 eV where it comes nearest: it has 1 O at 1.43 Å.", "These energies put the crystal 9 meV per atom above its competing phases of other formulas, which is within the functional's error, so it is taken as level with them, which narrows the chemical potentials' range or fixes them. From its element at 0 K, whatever else that would form, it costs 1.10 eV less.", "At a charge of −1 the defect can capture a hole from the valence-band top, which frees 2.59 eV. The energy that the atoms then give to phonons is uncertain, since before they move the captured carrier may lie partly in a band, so it isn't given, and nor is what follows from it. Any error in HSE06's gap passes into these energies. This capture is at the level (0/−1), 2.59 eV above the valence-band top and 2.25 eV below the conduction-band bottom. That isn't among the levels above, since the state at a charge of −1 misses being stable by 0.29 eV where it comes nearest. In that state, with one unpaired electron and 87% of the atoms' spin on two O, it has 1 O at 2.09 Å and 2 La at 2.39 to 2.48 Å. The hole is taken from its band's edge, though by this method it first traps itself in this crystal, by 0.47 eV, which would lower the zero-phonon line by as much.", "Much of the conduction-band bottom lies on La, whose 4f levels r²SCAN misplaces, so the defect's levels are less sure than usual.", "O₂ is taken as no richer than at 1000 K and 1 bar, and all else is at 0 K. With the Fermi level less than 2.06 eV below the conduction-band bottom its energy is below zero, so it would form until it had pushed the Fermi level back.", "The level (+1/0) lies inside r²SCAN's own valence band, and would leave the gap if it moved with that edge to HSE06's. By this method, the last hole at a charge of +1 is bound hardly more deeply, if at all, than one that traps itself in the perfect crystal, which gains 0.47 eV with its self-interaction avoided. So it may belong or pass to the host, and that charge may not be stable. Each charge's spin was chosen at a k-point that splits degenerate levels, and in PBEsol unless another came close there, so a higher one may be the true one. Only its likeliest places were calculated, so a lower one may have been missed. Only the nearest neighbours are listed, so longer bonds may be left out. HSE06 often makes so wide a gap too narrow, by a few tenths of an eV or, in the widest, by over 2 eV, so levels may lie further from one edge or both than is given, and one just inside the true gap may be missed. The edges' error also passes into the formation energies of charged states, and of those with a shallow or localised carrier.", "The remaining notes are on the crystal's structure and ground state.", "The crystal lies 22 meV per atom above another structure of this formula, one from the Materials Project in space group Pnma."]}, "run_times": {"this_property": ["Our DFT code, r²SCAN single point, 7 runs: from 4 s (14 atoms, 3×3×3 k-mesh) to 60 s (57 atoms, 1 k-point, spin-polarised, charged cell) on 4 vCPUs (Intel Xeon), summing to 3.5 min.", "Our DFT code, HSE06 single point with band energies (14 atoms, 16 k-points, bands at 1 k-point): 26 s on 16 vCPUs (AMD EPYC).", "Our DFT code, r²SCAN single point with band energies (14 atoms, 4×4×4 k-mesh, bands at 4 k-points): 9 s on 4 vCPUs (AMD EPYC).", "Our DFT code, r²SCAN DFPT Γ-point phonons, permittivity and Born charges with their ground state (14 atoms, 3×3×3 k-mesh, further k-points of its own for the field's response): 16 s on 16 vCPUs (AMD EPYC).", "pydefect, finite-size charge corrections, 16 runs: 2 to 3 s each on 4 vCPUs (AMD EPYC), summing to 37 s.", "Its runs, timed or not, include those on the perfect crystal, and any on an element, but not those behind its hull of competing phases."]}}